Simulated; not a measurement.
{"formula": "Sr2Ag7Al12", "space_group": "P-6", "property": "optical response and colour of a metal", "method": {"name": "r²SCAN", "program": "dft", "known_error": "In our tests on 21 metals, its reflectance near 633 nm missed the measured one by 4 percentage points in the median, but by 19 to 28 in copper, TiN and AuAl₂, and in an earlier test by 38 in VN."}, "notes": ["The spectrum is that of independent particles, without local fields or spin–orbit coupling. The free electrons' damping isn't calculated, but taken as 0.1 eV. The transitions between bands are smeared by 0.1 eV, and their lifetimes, which would smooth peaks and dips, are left out.", "A reflectance is a flat surface's at normal incidence, and the colour is that of its mirror reflection in daylight. They and ε are means over polarisations. The film is free-standing and has that mean ε, and the sunlight is AM1.5G. The sphere is far smaller than the wavelength, and a value for a range is a mean over photon energy. The dip is the lowest clear local minimum from 390 to 750 nm, and its place is only rough.", "r²SCAN puts the filled d bands of Ag too high, so any transitions from them begin too low, in a true metal by some tenths of an eV.", "The lowest plasmon is taken as the first energy at which ε₁ rises through zero with an ε₂ under 2, or under 5 if that zero is sharp. The strongest peak of energy loss can lie far higher. Over 8 eV ε₁ often grazes zero, so the plasmon can be many eV wide, and another zero could have counted. Its energy hasn't been tested against measurement."], "structure": {"cell": {"a": 10.387, "c": 4.267}, "sites": [["Sr", "1a", 0, 0, 0], ["Sr", "1d", "1/3", "2/3", 0.5], ["Ag", "1e", "2/3", "1/3", 0], ["Ag", "3j", 0.0411, 0.4561, 0], ["Ag", "3k", 0.251, 0.2349, 0.5], ["Al", "3j", 0.131, 0.7487, 0], ["Al", "3j", 0.3754, 0.1955, 0], ["Al", "3k", 0.0244, 0.2826, 0.5], ["Al", "3k", 0.55, 0.4186, 0.5]], "relaxed_in": "r²SCAN", "starting_structure": "a calculated one from the Alexandria database"}, "values": {"unscreened_plasma_energy_of_free_electrons_eV": 3.87, "least_unscreened_plasma_energy_over_polarisations_eV": 3.26, "polarisation_of_plasmon_and_onset": "along c", "lowest_plasmon_eV": 13.06, "interband_onset_eV": null, "reflectance_percent": {"450 nm": 68, "550 nm": 67, "633 nm": 64, "650 nm": 64}, "permittivity_at_633_nm": {"ε1": -6.3, "ε2": 30}, "dip_in_reflectance": {"wavelength_nm": 700, "reflectance_percent": 63}, "interband_ε2": {"0.5 eV": 110, "0.75 eV": 75, "1 eV": 51, "1.25 eV": 36, "1.5 eV": 32, "2 eV": 30, "3 eV": 14, "5 eV": 3.2}, "plasmonic_quality_−ε1/ε2_at_633_nm": 0.21, "colour_CIELAB": {"L*": 85, "a*": -1, "b*": -2, "C*": 2}, "sunlight_absorbed_by_an_opaque_piece_percent": 30, "daylight_through_a_10_nm_film_percent": 15, "width_of_hyperbolic_range_eV": 0.0, "absorption_of_a_small_sphere_in_water_um2_per_um3": {"400 to 700 nm": 11, "700 to 1350 nm": 4.0}, "mean_interband_ε2_from_800_to_2500_nm": 56}, "ground_state": {"method": "r²SCAN", "program": "dft", "energy_above_hull_meV_per_atom": 57, "magnetic_order": "none"}, "notes_on_the_results": {"notes": ["The free electrons' plasma energy is 3.87 eV (3.3 across c and 4.9 along c). The plasmon is given for light polarised along c, where the crystal conducts best. That polarisation's ε₁ first rises through zero at 1.71 eV, but with an ε₂ of 20 that is too damped to count as a plasmon. The lowest zero that is sharp, or has little loss, is the plasmon at 13.06 eV.", "For light polarised along c, the ε₂ of the transitions between bands is already over 1 at 0.3 eV, the lowest energy that is looked at, so no onset is given. A clear window, in which it stays under 1 just above the plasmon, is looked for only where the plasmon lies under 5 eV.", "At 633 nm, by axis, ε is −10 + 28i across c and 1.9 + 32i along c. Depending on the polarisation, it reflects 66% across c and 60% along c, a contrast of 6 points.", "The absorption of a small sphere of it in water has no strong, clear peak between 0.5 and 5 eV, but rises to 154 μm² per μm³ by 5 eV. The sphere's plasmon needs ε₁ near −3.5 and a small ε₂.", "From 1.72 eV to 1.99 eV, ε₁ is negative for one polarisation and positive for another. But to count as hyperbolic it has to be larger in size than ε₂ in both, and no such range is 0.05 eV wide. Within that stretch it comes nearest at 1.84 eV, where ε is −10 + 29i across c and 3.8 + 25i along c."]}, "run_times": {"this_property": ["r²SCAN single point with independent-particle optics (21 atoms, 250 k-points, 223 bands, k·p interpolation between the k-points): 78 s on 16 vCPUs (Intel Xeon)."]}}